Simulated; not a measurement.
{"material": "amorphous SiO₂/largely crystalline HfO₂ with an oxide layer of Ce", "family": "dipole layers between amorphous silica and largely crystalline hafnia", "design": {"dopant": "Ce", "codopant": null, "share": 50}, "added_cations_1e14_per_cm2": {"Ce": 7.26}, "method": "Learned potentials made this structure. NEP89 quenched the two films, and PET-MAD relaxed them, and then, with every mass set to 25 u, melted the middle of the stack at 5000 K, held it at 3200 K for 4.5 ps, cooled it to 1400 K in 9 ps and then to 100 K, and relaxed it. r²SCAN at 500 eV (PAW, Γ point, dipole correction) then relaxed it for up to 12 steps, towards 0.12 eV/Å. Atoms tagged 0 stayed where the potentials put them, and those tagged 2 moved as one body. The undoped stacks' and crystalline oxides' values were calculated beforehand in the DFT code, with the same PAW files. A threshold shift is the vacuum step of a blank, which is the same stack with a layer of HfO₂, less this stack's.", "check_against_measurements": "This method missed its check: for six elements, differences between mean shifts were 0.32 V off, where 0.25 was allowed and predicting no change gives 0.44. That supports a large change's direction, and not its size. The other quantities are unchecked. No measured shift was compared for Ce.", "limits": "There is no silicon channel, gate metal or fixed charge, and the layer was put at the interface by hand. The potentials have no explicit long-range electrostatics. PET-MAD's energies favour large dipoles more than r²SCAN's do, so it probably exaggerates differences between layers. The slab's free faces can set its gap. The melt's height is fixed by an assumed volume for each oxide, which the added thickness mostly repeats.", "note": "This is one small glass. Its step scatters from glass to glass by 0.6 to 1.2 V, depending on the layer, so only the mean of many is a prediction. A state's shares are as the DFT code divides it among the atoms, and another division would give other shares.", "zero_of_the_shifts": "The blank only adds HfO₂ to HfO₂, which should shift nothing, yet its vacuum step lies 0.26 ± 0.05 V from that of the stack with no layer, for an unknown cause. So the zero of these shifts is unsure by about that much, and those from the blank were mostly more negative than the measured ones.", "threshold_shift_of_all_cells_V": {"mean": -0.481, "standard_error": 0.057, "cells": 124, "mean_from_the_stack_with_no_layer": -0.22}, "r2SCAN": {"vacuum_step_hafnia_less_silica_eV": -0.965, "slab_gap_eV": 1.524, "highest_filled_state_shares": {"O": 0.91, "Si": 0.01, "Hf": 0.02, "Ce": 0.06}, "lowest_empty_state_shares": {"O": 0.04, "Si": 0.0, "Hf": 0.0, "Ce": 0.96}, "threshold_shift_V": -0.812, "largest_force_left_eV_per_angstrom": 0.111, "dopants": {"Ce": {"effective_coordination_number": 4.84, "oxygen_bond_angstrom": 2.228, "share_of_its_oxygens_on_Si": 0.55, "share_of_its_oxygens_on_Hf": 0.45}}, "Si_O_Si_bridges": 37, "oxygens_on_one_Si": 22, "O_O_bonds": 0}, "structure_from_the_learned_potentials": {"cell_angstrom": [10.5, 10.5, 30.0], "elements": "O O Si O Si Si Si O O O O Si O O O O O O O Si O Si O Si O Si Si O O Si O Si O O O O O Si O O Si O Si Si O O Si O O O O Si Si O O O Si O Si O O O O O O O O Si O Si Si O O O O O Hf O O Hf Hf Hf O O Hf O O O O O Hf O O Hf Hf Hf Hf O O O O O Hf O Hf O O O Hf O O O O O O O Hf Hf Hf Hf Hf O Hf Hf O O O O O O Hf O O Hf O O O Hf O O Hf O O O Ce O Ce O Ce O O Ce O O Ce O O O O O Ce O O O Ce O Ce O", "tags": "101011100100100101101010100100100100001110111010000001001110011101100010112121111111211222211212121111211221211222221111112121111111211112211111111111111111111111111111", "positions_angstrom": [[3.583, 1.269, 10.023], [4.858, 1.587, 7.696], [5.025, 6.908, 9.603], [4.294, 5.002, 6.774], [0.171, 2.522, 17.577], [6.68, 1.616, 11.407], [0.177, 9.371, 10.677], [9.667, 4.363, 6.178], [8.791, 8.791, 8.322], [3.571, 7.448, 15.927], [9.619, 6.216, 7.842], [8.195, 3.984, 6.799], [4.351, 6.191, 10.907], [8.882, 0.385, 5.227], [7.023, 5.058, 6.443], [0.096, 1.009, 17.068], [2.601, 3.229, 5.962], [6.985, 2.727, 10.268], [3.734, 0.273, 12.978], [2.325, 1.642, 6.063], [1.695, 9.607, 10.408], [7.65, 1.052, 6.073], [1.49, 8.904, 18.053], [9.894, 7.629, 8.578], [5.841, 2.354, 12.554], [5.708, 5.776, 7.031], [1.197, 8.036, 6.302], [5.811, 9.552, 15.172], [0.794, 8.129, 7.9], [0.125, 5.529, 6.748], [5.791, 8.219, 10.138], [8.999, 10.402, 8.328], [2.305, 1.253, 7.666], [8.063, 0.95, 11.979], [0.942, 1.291, 5.321], [7.701, 0.554, 7.625], [5.988, 5.991, 8.618], [3.509, 1.893, 8.573], [8.089, 5.133, 10.64], [7.27, 1.218, 18.634], [3.783, 6.613, 12.415], [0.524, 9.231, 5.45], [6.697, 0.315, 15.731], [0.88, 5.92, 13.158], [9.11, 3.237, 14.064], [8.339, 3.732, 8.396], [10.45, 3.729, 14.862], [3.242, 3.494, 8.583], [4.696, 9.592, 7.139], [5.389, 7.23, 6.369], [7.774, 2.646, 6.02], [4.857, 0.524, 6.438], [4.173, 8.086, 7.047], [9.607, 2.996, 10.628], [3.883, 7.493, 8.54], [3.593, 0.827, 5.454], [8.282, 3.648, 9.994], [9.584, 10.474, 9.901], [8.549, 5.71, 12.084], [1.544, 5.079, 7.408], [6.196, 0.616, 5.54], [5.987, 0.313, 10.715], [10.269, 3.617, 16.469], [10.126, 7.875, 10.187], [0.556, 6.672, 5.682], [3.408, 8.184, 12.424], [4.882, 6.482, 13.636], [10.387, 0.167, 5.807], [2.803, 8.039, 6.186], [2.924, 4.26, 7.178], [0.037, 8.809, 13.738], [10.269, 0.291, 7.418], [7.702, 2.814, 20.516], [8.386, 0.917, 21.98], [5.985, 4.505, 22.949], [1.065, 2.735, 14.236], [1.711, 6.251, 23.926], [4.902, 6.247, 21.497], [4.717, 5.792, 17.75], [1.3, 6.132, 20.238], [6.724, 6.573, 18.125], [3.283, 4.329, 18.1], [6.394, 9.031, 12.77], [8.39, 7.98, 21.968], [9.396, 1.002, 23.704], [7.445, 9.731, 20.32], [4.786, 3.048, 18.501], [5.984, 1.004, 22.956], [8.182, 2.752, 24.05], [3.04, 8.003, 23.887], [6.873, 6.257, 22.331], [3.146, 4.38, 16.133], [3.031, 8.12, 20.073], [1.711, 9.748, 23.93], [3.932, 8.012, 21.988], [6.874, 2.753, 22.331], [1.513, 2.593, 20.304], [8.18, 6.247, 24.046], [9.764, 9.763, 19.144], [5.738, 1.065, 16.82], [8.039, 10.156, 16.406], [7.383, 6.384, 20.205], [9.398, 4.503, 23.691], [10.168, 5.402, 12.186], [6.495, 2.892, 17.699], [3.036, 1.0, 23.877], [10.459, 2.744, 22.988], [3.872, 9.727, 17.487], [6.874, 9.754, 22.334], [8.405, 4.698, 21.949], [2.425, 6.277, 22.034], [8.179, 9.748, 24.057], [10.458, 6.25, 22.99], [10.458, 9.748, 22.999], [5.983, 8.004, 22.958], [0.671, 4.498, 24.764], [3.989, 4.497, 22.026], [3.936, 0.981, 22.014], [4.661, 5.479, 15.502], [8.832, 4.497, 19.936], [6.81, 3.346, 14.084], [6.489, 6.627, 16.003], [9.396, 8.003, 23.7], [8.955, 7.988, 19.953], [3.038, 4.504, 23.876], [9.885, 6.193, 19.468], [9.656, 2.714, 18.86], [2.461, 9.729, 22.054], [0.379, 0.976, 20.513], [10.216, 9.632, 12.265], [3.436, 7.726, 17.958], [4.961, 9.774, 21.349], [0.67, 1.003, 24.773], [8.743, 0.948, 19.964], [0.455, 8.043, 20.682], [1.649, 2.899, 18.237], [2.932, 4.383, 20.212], [1.71, 2.75, 23.924], [0.669, 7.997, 24.771], [4.933, 2.739, 21.505], [1.458, 9.657, 19.967], [4.758, 3.95, 14.065], [2.996, 0.902, 20.11], [2.481, 2.685, 22.088], [3.479, 9.609, 15.017], [7.586, 5.171, 13.291], [10.236, 1.889, 12.349], [7.517, 4.604, 18.317], [3.786, 9.914, 11.074], [0.972, 9.617, 14.778], [2.143, 6.102, 18.423], [7.49, 9.191, 11.126], [0.801, 7.512, 13.208], [2.443, 5.637, 12.712], [5.381, 10.327, 18.788], [9.193, 8.456, 14.57], [3.29, 1.14, 15.289], [8.314, 7.785, 18.0], [6.298, 3.94, 15.966], [8.236, 7.308, 12.157], [7.032, 7.655, 14.238], [1.638, 1.801, 11.96], [5.448, 8.103, 18.627], [0.482, 5.251, 14.58], [3.255, 2.39, 13.623], [0.378, 4.268, 20.623], [9.975, 9.465, 16.855], [7.149, 1.504, 14.763]]}, "structure_after_r2SCAN": {"cell_angstrom": [10.5, 10.5, 30.0], "elements": "O O Si O Si Si Si O O O O Si O O O O O O O Si O Si O Si O Si Si O O Si O Si O O O O O Si O O Si O Si Si O O Si O O O O Si Si O O O Si O Si O O O O O O O O Si O Si Si O O O O O Hf O O Hf Hf Hf O O Hf O O O O O Hf O O Hf Hf Hf Hf O O O O O Hf O Hf O O O Hf O O O O O O O Hf Hf Hf Hf Hf O Hf Hf O O O O O O Hf O O Hf O O O Hf O O Hf O O O Ce O Ce O Ce O O Ce O O Ce O O O O O Ce O O O Ce O Ce O", "tags": "101011100100100101101010100100100100001110111010000001001110011101100010112121111111211222211212121111211221211222221111112121111111211112211111111111111111111111111111", "positions_angstrom": [[3.538, 1.307, 10.041], [4.858, 1.587, 7.696], [4.981, 6.857, 9.602], [4.294, 5.002, 6.774], [-0.258, 2.458, 17.488], [6.548, 1.601, 11.339], [0.081, 9.368, 10.682], [9.667, 4.363, 6.178], [8.791, 8.791, 8.322], [3.214, 7.415, 15.872], [9.619, 6.216, 7.842], [8.195, 3.984, 6.799], [4.261, 6.079, 10.853], [8.882, 0.385, 5.227], [7.023, 5.058, 6.443], [-0.227, 0.948, 16.977], [2.601, 3.229, 5.962], [6.9, 2.632, 10.147], [3.587, 0.246, 13.126], [2.325, 1.642, 6.063], [1.572, 9.709, 10.407], [7.65, 1.052, 6.073], [1.105, 8.815, 17.989], [9.894, 7.629, 8.578], [5.719, 2.403, 12.446], [5.708, 5.776, 7.031], [1.197, 8.036, 6.302], [5.586, 9.457, 15.172], [0.794, 8.129, 7.9], [0.125, 5.529, 6.748], [5.741, 8.152, 10.165], [8.999, 10.402, 8.328], [2.305, 1.253, 7.666], [7.908, 0.917, 11.954], [0.942, 1.291, 5.321], [7.701, 0.554, 7.625], [5.988, 5.991, 8.618], [3.509, 1.893, 8.573], [7.859, 5.059, 10.669], [6.718, 1.135, 18.689], [3.564, 6.553, 12.289], [0.524, 9.231, 5.45], [6.421, 0.265, 15.701], [0.658, 5.899, 13.119], [8.806, 3.231, 13.958], [8.339, 3.732, 8.396], [10.133, 3.709, 14.782], [3.242, 3.494, 8.583], [4.696, 9.592, 7.139], [5.389, 7.23, 6.369], [7.774, 2.646, 6.02], [4.857, 0.524, 6.438], [4.173, 8.086, 7.047], [9.477, 2.985, 10.664], [3.883, 7.493, 8.54], [3.593, 0.827, 5.454], [8.168, 3.616, 9.978], [9.495, 10.473, 9.921], [8.318, 5.704, 12.081], [1.544, 5.079, 7.408], [6.196, 0.616, 5.54], [5.854, 0.28, 10.691], [9.882, 3.568, 16.371], [10.102, 7.857, 10.191], [0.556, 6.672, 5.682], [3.142, 8.094, 12.136], [4.582, 6.509, 13.58], [10.387, 0.167, 5.807], [2.803, 8.039, 6.186], [2.924, 4.26, 7.178], [-0.191, 8.784, 13.733], [10.269, 0.291, 7.418], [7.324, 2.712, 20.468], [7.973, 0.807, 21.901], [5.57, 4.409, 22.877], [0.747, 2.709, 14.175], [1.295, 6.156, 23.854], [4.489, 6.155, 21.418], [4.296, 5.737, 17.685], [0.875, 5.97, 20.174], [6.33, 6.482, 18.064], [2.848, 4.265, 17.971], [6.156, 8.989, 12.734], [7.978, 7.887, 21.894], [8.98, 0.907, 23.631], [7.045, 9.621, 20.243], [4.341, 3.001, 18.382], [5.568, 0.909, 22.884], [7.766, 2.657, 23.978], [2.624, 7.907, 23.815], [6.458, 6.162, 22.258], [2.799, 4.321, 15.996], [2.674, 8.096, 19.988], [1.295, 9.653, 23.857], [3.523, 7.915, 21.92], [6.458, 2.658, 22.259], [1.188, 2.475, 20.222], [7.764, 6.151, 23.974], [9.387, 9.665, 19.1], [5.376, 0.98, 16.732], [7.745, 10.18, 16.455], [6.968, 6.306, 20.136], [8.982, 4.408, 23.618], [9.943, 5.418, 12.146], [6.062, 2.812, 17.635], [2.62, 0.905, 23.804], [10.043, 2.649, 22.915], [3.471, 9.65, 17.443], [6.458, 9.659, 22.262], [7.986, 4.612, 21.876], [2.013, 6.179, 21.951], [7.763, 9.653, 23.984], [10.042, 6.155, 22.918], [10.042, 9.653, 22.927], [5.567, 7.909, 22.885], [0.255, 4.402, 24.691], [3.578, 4.403, 21.957], [3.537, 0.892, 21.974], [4.322, 5.454, 15.418], [8.413, 4.386, 19.862], [6.577, 3.329, 14.041], [6.121, 6.536, 15.949], [8.98, 7.907, 23.627], [8.56, 7.882, 19.886], [2.622, 4.409, 23.803], [9.473, 6.079, 19.399], [9.124, 2.602, 18.679], [2.048, 9.644, 21.981], [-0.04, 0.93, 20.418], [10.058, 9.598, 12.255], [3.047, 7.627, 17.908], [4.561, 9.689, 21.277], [0.254, 0.907, 24.7], [8.326, 0.848, 19.893], [0.071, 7.916, 20.606], [1.199, 2.873, 18.162], [2.517, 4.294, 20.12], [1.294, 2.654, 23.852], [0.254, 7.902, 24.699], [4.532, 2.639, 21.413], [1.049, 9.561, 19.924], [4.497, 3.96, 13.95], [2.6, 0.816, 20.046], [2.098, 2.601, 22.028], [3.191, 9.672, 15.143], [7.339, 5.226, 13.307], [10.063, 1.81, 12.325], [7.07, 4.514, 18.27], [3.653, 9.973, 11.155], [0.717, 9.62, 14.766], [1.726, 6.028, 18.357], [7.37, 9.191, 11.124], [0.612, 7.487, 13.26], [2.207, 5.594, 12.624], [4.993, 10.216, 18.788], [8.929, 8.478, 14.524], [2.868, 1.185, 15.357], [7.908, 7.692, 17.94], [5.944, 3.854, 15.9], [8.061, 7.309, 12.119], [6.724, 7.617, 14.194], [1.522, 1.744, 11.999], [5.062, 8.029, 18.553], [0.225, 5.215, 14.531], [2.973, 2.396, 13.654], [-0.056, 4.108, 20.515], [9.679, 9.393, 16.808], [6.853, 1.453, 14.714]]}, "run_times": ["melt and quench of 2 cells with the learned potential PET-MAD, 64 runs (168 atoms): 2,114 to 5,692 s each on 4 vCPUs (AMD EPYC, Intel Xeon).", "r²SCAN relaxation, 128 runs (168 atoms): 595 to 18,327 s each on 16 vCPUs (AMD EPYC, Intel Xeon).", "HSE06 single point, 4 runs (168 atoms): 548 to 1,435 s each on 16 vCPUs (AMD EPYC, Intel Xeon)."]}